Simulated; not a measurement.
{"formula": "Sc3IrGaAl2Ge2", "space_group": "Amm2", "property": "electric field gradients and quadrupole couplings", "method": {"name": "r²SCAN", "program": "dft", "known_error": "These runs use's own PAW data, which differ from the ground state's."}, "notes": ["The gradients are for atoms at rest. Vzz is the tensor's principal value of largest size. A coupling is the size of eQVzz/h, for the isotope's tabulated quadrupole moment Q (Stone, IAEA, INDC(NDS)-0833, 2021). A site's number counts its element's sites in the structure's order.", "Spin–orbit coupling is left out, which can move the gradients at and beside Ir. In our tests it moved some heavy elements' by next to nothing, and Bi's in Bi₂Se₃ by over half."], "caution": "Some of these results are doubtful; see the notes after them.", "values": {"sites": {"Sc1": {"Vzz_1e21_V_per_m2": 1.67, "asymmetry": 0.85, "isotope": "45Sc", "quadrupole_coupling_size_MHz": 8.87, "highest_NQR_line_MHz": 1.75}, "Sc2": {"Vzz_1e21_V_per_m2": -1.61, "asymmetry": 0.81, "isotope": "45Sc", "quadrupole_coupling_size_MHz": 8.56, "highest_NQR_line_MHz": 1.7}, "Ir": {"Vzz_1e21_V_per_m2": -4.38, "asymmetry": 0.68, "Vzz_axis": "along b", "isotope": "191Ir", "quadrupole_coupling_size_MHz": 86.4, "highest_NQR_line_MHz": 46.4}, "Ga": {"Vzz_1e21_V_per_m2": -8.05, "asymmetry": 0.52, "isotope": "69Ga", "quadrupole_coupling_size_MHz": 33.3, "highest_NQR_line_MHz": 17.4}, "Al": {"Vzz_1e21_V_per_m2": -3.1, "asymmetry": 0.55, "isotope": "27Al", "quadrupole_coupling_size_MHz": 11.0, "highest_NQR_line_MHz": 3.13}, "Ge": {"Vzz_1e21_V_per_m2": -6.23, "asymmetry": 0.62, "isotope": "73Ge", "quadrupole_coupling_size_MHz": 29.5, "highest_NQR_line_MHz": 4.77}}}, "structure": {"cell": {"a": 4.07, "b": 11.498, "c": 6.682}, "sites": [["Sc", "2a", 0, 0, 0], ["Sc", "4d", 0, 0.2062, 0.3778], ["Ir", "2a", 0, 0, 0.5916], ["Ga", "2b", 0.5, 0, 0.3452], ["Al", "4e", 0.5, 0.1172, 0.7041], ["Ge", "4e", 0.5, 0.1681, 0.0842]], "relaxed_in": "r²SCAN", "starting_structure": "a calculated one from the Open Quantum Materials Database"}, "ground_state": {"method": "r²SCAN", "program": "dft", "energy_above_hull_meV_per_atom": 0, "magnetic_order": "none"}, "notes_on_the_results": {"notes": ["By Löwdin's projections in the DFT code, Ir's d orbitals hold 8.13 electrons, and dxy + dx²−y² − (dxz + dyz)/2 − dz² is −0.08, with z along the axis of Vzz. These counts move charge from anions to cations, so they compare only between sites with like neighbours, and to about 0.03 electron. A positive imbalance makes Vzz more positive, but uneven p orbitals, which aren't counted, often outweigh it.", "The gradient at Ir is less sure than the known error says.", "At Sc1, Sc2, Ga, Al and Ge, a coarser mesh of k-points may change the gradient by up to a quarter, or by 0.04 × 10²¹ V/m² where it is small.", "Where the asymmetry is near 1, Vzz's sign and axis say little."]}, "run_times": {"this_property": ["r²SCAN single point with electric field gradients (9 atoms, 2,496 k-points): 3.6 min on 4 vCPUs (Intel Xeon).", "r²SCAN single point with electric field gradients on a coarser k-mesh as a check (9 atoms, 1,152 k-points): 1.9 min on 4 vCPUs (Intel Xeon).", "r²SCAN single point (9 atoms, 540 k-points): 36 s on 4 vCPUs (AMD EPYC).", "Together these used 24 vCPU-minutes."]}}